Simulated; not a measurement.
{"formula": "Mg3Pd12Au", "space_group": "P4/mmm", "property": "orbital make-up of the electronic states", "method": {"name": "r²SCAN, with Löwdin's projections of the states", "program": "our DFT code", "known_error": "In our tests on 61 crystals, our DFT code and VASP agreed within 0.05 eV on a centre and 1 point on a share nine times in ten, but another choice of orbitals often changes a share by 10 to 60% of itself, and typically moves a centre by 0.1 eV, or by 0.3 for an early metal's d and 0.7 for a metal's p."}, "notes": ["Our DFT code projects the states on free atoms' orbitals, made orthogonal by Löwdin's method, and our own script averages over energy, so counts and shares are approximate.", "A shell's centre is the mean energy of the middle 80% of its filled states, over all its element's atoms, and its marks are the means around their 10% and 90% points. Its count includes its share of the bonds, so a formally empty shell has one too.", "Energies are from the Fermi level, and states are counted down to −12 eV. A shell may have gaps between its marks, so its centre is a mean and needn't be a level. Weight in a distant band can pull a mark far out, and the centre too.", "Densities of states are of both spins, and are converged to about 5%, except beside narrow peaks and in dips. Those at the Fermi level are averaged over about 0.1 eV, so beside a steep edge they take in its tail.", "The rest of the states lies in shells that aren't named, such as most elements' outer s, or in no orbital, as between the atoms. Most metals' empty p shells aren't projected on, so their neighbours' counts and shares take in part of that weight.", "These states are calculated without spin–orbit coupling, which would split Au 5d."], "values": {"filled_shells": {"Pd 4d": {"electrons_per_atom": 9.4, "centre_eV": -2.5, "lower_mark_eV": -4.4, "upper_mark_eV": -0.7}, "Au 5d": {"electrons_per_atom": 9.7, "centre_eV": -4.15, "lower_mark_eV": -5.4, "upper_mark_eV": -1.4}}, "states_at_the_fermi_level_per_eV_per_atom": 0.94, "mean_states_per_eV_per_atom_in_ranges_from_the_fermi_level": {"−1.5 to 0 eV": 1.5, "−0.3 to 0 eV": 1.12, "0 to 0.3 eV": 0.65, "0 to 1.5 eV": 0.33}, "shares_at_the_fermi_level_percent": {"Pd 4d": 85, "Au 5d": 1, "the rest": 14}, "states_at_the_fermi_level_per_eV_per_atom_of_its_element": {"Pd 4d": 1.07, "Au 5d": 0.14}}, "structure": {"cell": {"a": 3.93, "c": 15.799}, "sites": [["Mg", "1a", 0, 0, 0], ["Mg", "2g", 0, 0, 0.2489], ["Pd", "1c", 0.5, 0.5, 0], ["Pd", "1d", 0.5, 0.5, 0.5], ["Pd", "2h", 0.5, 0.5, 0.2483], ["Pd", "4i", 0, 0.5, 0.1244], ["Pd", "4i", 0, 0.5, 0.3723], ["Au", "1b", 0, 0, 0.5]], "relaxed_in": "r²SCAN", "starting_structure": "a calculated one from the Alexandria database"}, "ground_state": {"method": "r²SCAN", "program": "our DFT code", "energy_above_hull_meV_per_atom": 17, "magnetic_order": "none"}, "notes_on_the_results": {"notes": ["Within 1.5 eV of the Fermi level the density of states, per eV and atom and averaged over about 0.1 eV, is highest (2.42) at −1.45 eV. Within 1.5 eV of the Fermi level it is lowest (0.17) at the upper end of that range."]}, "run_times": {"this_property": ["Our DFT code, r²SCAN single point with density of states (16 atoms, 243 k-points, 1,445-point k-mesh for the density of states): 45 s on 16 vCPUs (Intel Xeon)."]}}